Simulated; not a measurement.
{"formula": "CaNb2O6", "space_group": "Pbcn", "property": "the paramagnet's gap, local moments and mass enhancement, from its d electrons' repulsion", "method": {"name": "DFT+DMFT, starting from the crystal as relaxed in r²SCAN", "program": "w2dynamics 1.1.5; Quantum ESPRESSO 7.5; TRIQS 4.0.2", "settings": {"double_counting": "following", "bands": "pbesol", "kelvin": 600, "anion_u": true}, "run_in": "PBEsol+DMFT at 600 K", "by_quantity": ["band gap: PBEsol+DMFT at 600 K, paramagnetic"], "in_general": "Dynamical mean-field theory solves open d shells' density–density repulsion by quantum Monte Carlo, without magnetic order, spin–orbit coupling or correlations between atoms. It starts from DFT, with a fixed U lowering anions' p levels. U is from linear response (±0.5 eV), and J 70% of the atom's. Gaps are mostly within 1 eV of measurement (Fe₂O₃'s is nearly doubled), γ within about threefold. Some Mott insulators stay metallic. This calculation starts from PBEsol's bands. In our tests its gaps on r²SCAN's and PBEsol's bands differed by up to about 0.8 eV, either way. On r²SCAN's its γ was lower in 9 of 10 metals, typically by 15%, and so further below measurement in 8. On r²SCAN's bands over a third of the high-spin oxides of Mn, Fe and Co didn't settle, and so got no values. On PBEsol's, the fluoride MnF₂'s gap is 2 to 4 eV too narrow. Quantum ESPRESSO gives the bands and U. TRIQS gives the orbitals and lattice sums, and w2dynamics the Monte Carlo, which TRIQS repeats. Our own scripts run the loop, fit the self-energy, and derive gaps, masses and γ.", "caveats": ["A broad band may give none, though it holds many states. The gap is found from a self-energy that is continued from imaginary frequencies, so gaps that differ by under about 0.4 eV may differ only by noise.", "Hund's coupling, the double counting and the use of a U on anions were chosen here to suit measured gaps, masses and heat capacities, perhaps including this crystal's."]}, "notes": ["DFT+DMFT of the paramagnet at 600 K, by w2dynamics and TRIQS on Quantum ESPRESSO's PBEsol bands without spin. The p levels are lowered by a fixed U, from linear response in other compounds: 8 eV on O. The d shells have U from linear response and J at 70% of the free atom's: 3.1 and 0.48 eV for Nb."], "values": {"paramagnet's_state_by_DMFT_(insulator_semimetal_bad_metal_damped_metal_or_Fermi_liquid)": "insulator", "paramagnet's_gap_by_DMFT_in_eV": 4.8, "magnetic_ions'_share_of_the_states_at_the_poorer_edge_of_the_gap_by_DMFT_taken_as_0_if_there_is_no_gap_or_a_wide_band_sets_it_in_%": 0, "mass_enhancement_by_DMFT": null, "electronic_heat_capacity_coefficient_γ_by_DMFT_per_formula_unit_in_mJ/(mol_K²)": null, "paramagnet's_largest_lasting_local_moment_along_one_axis_by_DMFT_in_μB": 0, "largest_instantaneous_local_moment_along_one_axis_by_DMFT_in_μB": 1.36}, "structure": {"cell": {"a": 15.001, "b": 5.784, "c": 5.218}, "sites": [["Ca", "4c", 0, 0.2221, 0.25], ["Nb", "8d", 0.1651, 0.3138, 0.7009], ["O", "8d", 0.0884, 0.0986, 0.5954], ["O", "8d", 0.0997, 0.4304, 0.9916], ["O", "8d", 0.243, 0.3599, 0.3766]], "relaxed_in": "r²SCAN", "starting_structure": "a measured one from the Crystallography Open Database"}, "notes_on_the_results": {"notes": ["The paramagnet is an insulator, with a gap of 4.8 eV, where the bands have a gap of 4.5 eV. In their nearest 0.5 eV, the main bodies of states are 3% Nb d on the filled side and 83% Nb d on the empty one.", "Nb's d shell holds 2.23 electrons with its share of the bonds (2.39 in the bands), and that number fluctuates by ±1.11. Electrons in each orbital, lowest level first: 0.39; 0.46; 0.49; 0.44; 0.46.", "Nb's moment is 1.36 μB at any instant, as a root mean square along one axis, and 0.00 μB of that lasts rather than being screened. Its d states peak at about −6.2, +2.6, +3.3 and +6.0 eV from the middle of the gap. Peaks that lie over 1 eV away are rough, and may merge. A broad band may give none, though it holds many states. The gap is found from a self-energy that is continued from imaginary frequencies, so gaps that differ by under about 0.4 eV may differ only by noise."]}, "run_times": {"this_calculation": ["Quantum ESPRESSO, DFPT@PBEsol linear-response Hubbard U with its ground state (36 atoms, 1 perturbed atom, coarse k- and q-meshes): 19 min on 16 vCPUs (AMD EPYC)."]}}